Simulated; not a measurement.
{"formula": "Ca2Pd5Zn5", "space_group": "Pmmm", "property": "orbital make-up of the electronic states", "method": {"name": "r²SCAN, with Löwdin's projections of the states", "program": "our DFT code", "known_error": "In our tests on 61 crystals, our DFT code and VASP agreed within 0.05 eV on a centre and 1 point on a share nine times in ten, but another choice of orbitals often changes a share by 10 to 60% of itself, and typically moves a centre by 0.1 eV, or by 0.3 for an early metal's d and 0.7 for a metal's p."}, "notes": ["Our DFT code projects the states on free atoms' orbitals, made orthogonal by Löwdin's method, and our own script averages over energy, so counts and shares are approximate.", "A shell's centre is the mean energy of the middle 80% of its filled states, over all its element's atoms, and its marks are the means around their 10% and 90% points. Its count includes its share of the bonds, so a formally empty shell has one too.", "In our tests against measurement (in arXiv:1505.05245 and arXiv:2007.11150), r²SCAN put the d states of Zn and Cd 1.6 to 3.2 eV too high.", "Energies are from the Fermi level, and states are counted down to −12 eV, or −17 for Zn 3d. A shell may have gaps between its marks, so its centre is a mean and needn't be a level. Weight in a distant band can pull a mark far out, and the centre too.", "Densities of states are of both spins, and are converged to about 5%, except beside narrow peaks and in dips. Those at the Fermi level are averaged over about 0.1 eV, so beside a steep edge they take in its tail.", "The empty d shell of Ca is projected on for the shares, and not for the counts.", "The d shell of Ca is wide enough to take in part of the neighbours' states, so its weight at the Fermi level can be too high."], "caution": "Some of these results are doubtful; see the notes after them.", "structure": {"cell": {"a": 4.242, "b": 5.274, "c": 9.299}, "sites": [["Ca", "1a", 0, 0, 0], ["Ca", "1g", 0, 0.5, 0.5], ["Pd", "1d", 0.5, 0, 0.5], ["Pd", "2q", 0, 0, 0.3163], ["Pd", "2r", 0, 0.5, 0.1655], ["Zn", "1f", 0.5, 0.5, 0], ["Zn", "4v", 0.5, 0.2505, 0.2534]], "relaxed_in": "r²SCAN", "starting_structure": "a calculated one from the Alexandria database"}, "values": {"filled_shells": {"Pd 4d": {"electrons_per_atom": 9.6, "centre_eV": -3.06, "lower_mark_eV": -4.6, "upper_mark_eV": -1.6}, "Zn 3d": {"electrons_per_atom": 10.0, "centre_eV": -7.48, "lower_mark_eV": -7.9, "upper_mark_eV": -7.0}}, "states_at_the_fermi_level_per_eV_per_atom": 0.3, "mean_states_per_eV_per_atom_in_ranges_from_the_fermi_level": {"−1.5 to 0 eV": 0.37, "−0.3 to 0 eV": 0.28, "0 to 0.3 eV": 0.35, "0 to 1.5 eV": 0.43}, "shares_at_the_fermi_level_percent": {"Pd 4d": 20, "Ca 3d": 17, "Zn 3d": 1, "the rest": 62}, "states_at_the_fermi_level_per_eV_per_atom_of_its_element": {"Ca 3d": 0.3, "Pd 4d": 0.14, "Zn 3d": 0.008}}, "ground_state": {"method": "r²SCAN", "program": "our DFT code", "energy_above_hull_meV_per_atom": 5, "magnetic_order": "none"}, "notes_on_the_results": {"notes": ["Within 1.5 eV of the Fermi level the density of states, per eV and atom and averaged over about 0.1 eV, is highest (0.75) at the lower end of that range. Within 1.5 eV of the Fermi level it is lowest (0.25) at −0.60 eV.", "The rest of the states lies in shells that aren't named, such as most elements' outer s, or in no orbital, as between the atoms. At the Fermi level it is so large that the named shells are a poor description. Most metals' empty p shells aren't projected on, so their neighbours' counts and shares take in part of that weight."]}, "run_times": {"this_property": ["Our DFT code, r²SCAN single point with density of states, 2 runs (12 atoms, 252 k-points, 1,456-point k-mesh for the density of states): 28 to 35 s each on 16 vCPUs (AMD EPYC).", "Of these, the runs added for the analysis of the shells (methods run: r²SCAN) used 7.5 vCPU-minutes.", "Of these, the runs added for the analysis of the Fermi level (methods run: r²SCAN) used 9.3 vCPU-minutes.", "A calculation may also rest on runs that weren't added for it."]}}